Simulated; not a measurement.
{"film": "amorphous La₂O₃", "guest": "Bi", "charge": "+1", "method": "Plane-wave PAW DFT in our DFT code, at Γ, in fixed periodic cells with one added atom of the guest. Many starts were proposed by a learned potential, and r²SCAN found every structure here, with a cutoff of 330 eV, coarse grids and a held total spin. Energies are single points at those structures, with a free spin and the program's search for lower electronic states, in r²SCAN, r²SCAN+rVV10 and PBEsol at 570 eV, and in HSE06 and DD-PBE0 at 510 eV. (The cutoffs are smooth, and the program's warnings quote their upper ends, 10% higher.) Another method may prefer another site, spin or path than r²SCAN's. DD-PBE0 is PBE0 with 1/ε∞ of exact exchange, here 0.24. A full shell with a wide gap was tested for a magnetic state only in r²SCAN. There is no spin–orbit coupling, and no thermal or zero-point term. A cell's highest filled and lowest empty Kohn–Sham levels are given where they lie at the guest, shifted for its images, which can put them outside the gap.", "cells": "The film is modelled by 6 periodic cells, with no surface, which were chosen from 9 for a low energy and a wide gap. First the learned potential PET-MAD-S 1.6 quenched them from the melt at a median rate of about 400 K/ps, with springs to keep hot anions from pairing. r²SCAN, in an earlier build of our DFT code, then aged each by keeping whichever of over 100 local disturbances lowered it, and r²SCAN+rVV10 relaxed it to zero stress. This record uses 1 of them. Cell 2 is left out, as its film partly crystallised during the searches. Cell 3 is left out, as its film partly crystallised during the searches.", "check_against_measurements": "This film and charge haven't been checked. In the method's main check, which it missed, singly charged ions' barriers in SiO₂ and As₂Se₃ were about a quarter too low. Six looser comparisons were from 56% too low to 31% too high, and four disputed or doubtful measurements were missed by factors of 2 to 9.", "known_errors": "Cells' barriers scatter by a median 21% of their mean. A missed chain leaves a barrier too high, and a missed site too low. Searched twice as hard from another seed, 11 barriers under 2.8 eV moved by a mean of 7% (37% at worst). Higher ones are usually too high: 11 moved by a mean of 12% (39% at worst), mostly downwards. The RPA, at r²SCAN's structures, differed from 113 full shells' barriers by a mean of 4%, and VASP's r²SCAN from 14 barriers by 1%. In cells four times as large, 9 barriers at charge +1 moved by a mean of 1.4%, and 3 other saddles weren't found again. Real films have rarer and deeper traps, and other defects, than a few small cells do.", "film_alone": {"atoms_in_a_cell": {"La": 42, "O": 63}, "density_g_per_cm3": 6.28, "r²SCAN_permittivity_at_Γ_as_a_median_of_three_cells": {"static": 26.45, "optical": 4.24}, "gap_at_Γ_eV": {"r²SCAN": 3.87, "r²SCAN+rVV10": 3.78, "PBEsol": 3.37, "HSE06": 4.91, "DD-PBE0": 5.56}}, "definitions": "A cell's barrier is the highest top on the lowest chain of hops found that takes the guest from its lowest site to a site at least 10 Å away, and counts from the lowest site. The search, in r²SCAN, pulled the guest from the low sites in many directions, ran elastic bands between some of them, converged the saddles that mattered, and relaxed to both sides of each. The other methods were run only at the first site and r²SCAN's one or two highest tops, so they can miss their own highest. It's that atom's own barrier, with no field and no other defect. The charge is the whole cell's, and the barrier has no correction for its images. The film's strain energy is that of its atoms as they stand, with the guest taken away, over the untouched film. Its lasting change compares the last site with the first, each emptied and relaxed. Two of the film's atoms count as bonded up to 0.33 Å over their covalent radii's sum, unless both are Si, Ge, B or P and they share two or more N, O or C neighbours. A bond is listed as broken or made only if their distance also changes by over 0.5 Å, and a metal's contacts with metals, Si or Ge aren't listed.", "this_charge's_mean_energy_over_the_stablest_at_mid-gap_eV": {"r²SCAN": 0.0, "HSE06": 0.0}, "mean_barrier_eV": {"r²SCAN": 4.8, "r²SCAN+rVV10": 4.81, "PBEsol": 4.45, "HSE06": 4.91, "DD-PBE0": 4.93}, "methods_spread_percent_of_r²SCAN's": 10, "rates": {"about": "log₁₀ of the rate a second of such a move, from each method's mean barrier, with an assumed prefactor of 10¹³ a second, no field, and the film and the charge unchanged. An error of 0.2 eV is 1.5 powers of ten at 400 °C.", "100 °C": {"r²SCAN": -51.8, "r²SCAN+rVV10": -52.0, "PBEsol": -47.1, "HSE06": -53.3, "DD-PBE0": -53.6, "r²SCAN's_slowest_and_fastest_cells": [-51.8, -51.8]}, "400 °C": {"r²SCAN": -22.9, "r²SCAN+rVV10": -23.0, "PBEsol": -20.3, "HSE06": -23.8, "DD-PBE0": -23.9, "r²SCAN's_slowest_and_fastest_cells": [-22.9, -22.9]}}, "by_cell": {"cell 1": {"search": "5 paths that a learned potential proposed, 126 pulls and 8 bands met 140 sites and 26 converged saddles, in 13,681 force calls, of which the last 4,958 gained little or nothing.", "barrier_eV": {"r²SCAN": 4.8, "r²SCAN+rVV10": 4.81, "PBEsol": 4.45, "HSE06": 4.91, "DD-PBE0": 4.93}, "r²SCAN": {"lowest_site": {"film's_bonds_changed": {"broken": {"La–O": 18}, "made": {"La–O": 22}}, "neighbours_Å": "O 2.20, O 2.36, O 2.41, La 3.84, La 3.86", "guest's_Bader_charge_e": 0.57, "cell's_moment_μB": 0, "highest_filled_level": {"over_the_film's_valence_edge_eV": 1.16, "share_on_the_guest": 0.5}, "lowest_empty_level": {"over_the_film's_valence_edge_eV": 3.21, "share_on_the_guest": 0.34}, "film's_strain_energy_eV": 2.15, "atoms_within_3.6_Å_of_the_guest_xyz": "O -0.45 0.45 2.10; O 2.18 -0.43 0.78; O -2.28 0.57 -0.56; La 2.13 -2.80 0.35; La 2.01 0.57 2.86; La -2.99 1.22 1.58"}, "highest_top": {"distance_from_the_lowest_site_Å": 8.4, "film's_bonds_changed_since_then": {"broken": {"La–O": 29}, "made": {"La–O": 29}}, "neighbours_Å": "O 2.14, O 2.31, O 2.57, La 3.01, La 3.06, La 3.15", "guest's_Bader_charge_e": 0.63, "cell's_moment_μB": 0, "highest_filled_level": {"over_the_film's_valence_edge_eV": 1.27, "share_on_the_guest": 0.45}, "lowest_empty_level": {"over_the_film's_valence_edge_eV": 3.4, "share_on_the_guest": 0.24}, "film's_strain_energy_eV": 4.83, "atoms_within_3.6_Å_of_the_guest_xyz": "O 1.32 0.45 -1.62; O -1.56 1.68 0.26; O 0.43 -2.30 1.07; La -2.34 0.11 -1.90; La 0.10 2.21 2.11; La 2.61 -1.09 1.39; O -0.68 -1.43 -2.87; La 0.71 -2.92 -1.37; La -1.97 -2.59 1.30; O 1.89 2.90 0.83; O -1.05 1.98 -2.78; O 1.68 0.81 3.05"}, "hops": [{"top_eV": 4.18, "top_is": "the highest point of a pull or a band, as no saddle converged", "neighbours_at_the_top_Å": "O 2.06, O 2.35, La 3.07, La 3.12", "next_site_eV": 0.67, "neighbours_there_Å": "O 2.12, O 2.31, O 2.49, La 3.17, La 3.56", "guest_moves_Å": 1.0, "film's_largest_move_Å": 3.3, "lesser_sites_passed": 5}, {"top_eV": 4.79, "neighbours_at_the_top_Å": "O 2.09, O 2.33, La 2.98, La 3.15", "next_site_eV": 1.31, "neighbours_there_Å": "O 2.35, O 2.40, O 2.54, O 2.56, La 3.15, La 3.20, La 3.30", "guest_moves_Å": 6.6, "film's_largest_move_Å": 1.5, "lesser_sites_passed": 7}, {"top_eV": 4.24, "neighbours_at_the_top_Å": "O 2.13, O 2.38, La 3.04, La 3.05", "next_site_eV": 1.26, "neighbours_there_Å": "O 2.20, O 2.32, O 2.52, La 3.64", "guest_moves_Å": 3.8, "film's_largest_move_Å": 1.8, "lesser_sites_passed": 3}, {"top_eV": 4.64, "neighbours_at_the_top_Å": "O 2.13, O 2.14, O 2.72, La 3.10, La 3.17", "next_site_eV": 2.77, "neighbours_there_Å": "O 2.19, O 2.25, O 2.49, La 3.21, La 3.26", "guest_moves_Å": 2.2, "film's_largest_move_Å": 3.0, "lesser_sites_passed": 5}, {"top_eV": 4.8, "neighbours_at_the_top_Å": "O 2.14, O 2.31, O 2.57, La 3.01, La 3.06, La 3.15", "next_site_eV": 2.88, "neighbours_there_Å": "O 2.14, O 2.23, O 2.57, La 3.21, La 4.03", "guest_moves_Å": 1.0, "film's_largest_move_Å": 3.2, "lesser_sites_passed": 8}, {"top_eV": 4.26, "neighbours_at_the_top_Å": "O 2.09, O 2.15, La 3.17, La 3.24, La 3.32", "next_site_eV": 3.8, "neighbours_there_Å": "O 2.27, O 2.29, O 2.38, O 2.61, La 3.07, La 3.26", "guest_moves_Å": 4.1, "film's_largest_move_Å": 4.3, "lesser_sites_passed": 5}], "film's_bonds_changed_at_the_end": {"broken": {"La–O": 26}, "made": {"La–O": 25}}, "lasting_change_in_the_film_eV": 0.14}}}, "doubts": ["Some of these results are doubtful; see the notes after them."], "notes_on_the_results": {"doubts": ["In cell 1 the guest leaves the film damaged, so a lower way probably exists, which may be a collective one."]}, "run_times": ["further relaxations at one charge, in r²SCAN at the searches' cutoff, in our DFT code (106 atoms): 5,458 s on 8 vCPUs (AMD EPYC 9755).", "a stretch of the search for hops, in r²SCAN at the searches' cutoff, in our DFT code, 2 runs (106 atoms): 2 to 8,874 s each on 16 vCPUs (AMD EPYC 9755).", "searches for saddles and their ends with a learned potential, and not DFT, 2 runs (106 atoms): 747 to 821 s each on one shared H100.", "saddles from proposed paths, in r²SCAN at the searches' cutoff, in our DFT code (106 atoms): 9,376 s on 8 vCPUs (AMD EPYC 9755).", "a stretch of the search for hops, in r²SCAN at the searches' cutoff, in our DFT code (106 atoms): 973 s on one H100.", "single points in r²SCAN, with the search for lower states, in our DFT code, 4 runs (105 to 106 atoms): 259 to 952 s each on 8 vCPUs (AMD EPYC 9755, Intel Xeon 6975P-C).", "single points in r²SCAN, then r²SCAN+rVV10, then PBEsol, with the search for lower states, in our DFT code, 3 runs (106 atoms): 254 to 338 s each on 8 vCPUs (AMD EPYC 9755, Intel Xeon 6975P-C).", "single points in HSE06, then DD-PBE0, with the search for lower states, in our DFT code, 3 runs (106 atoms): 41 to 43 s each on one H100.", "relaxations of the film with the guest taken out, in r²SCAN at the searches' cutoff, in our DFT code (105 atoms): 1,037 s on 4 vCPUs (AMD EPYC 9755)."]}